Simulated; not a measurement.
{"formula": "K2NaInH6", "space_group": "Fm-3m", "property": "electric field gradients and quadrupole couplings", "method": {"name": "r²SCAN", "program": "dft", "known_error": "In our tests on 74 crystals, 83 quadrupole couplings of various elements lay typically 10% from the measured ones, and within 25% four times in five, though small ones can be far off."}, "notes": ["The gradients are for atoms at rest. Vzz is the tensor's principal value of largest size. A coupling is the size of eQVzz/h, for the isotope's tabulated quadrupole moment Q (Stone, IAEA, INDC(NDS)-0833, 2021).", "Spin–orbit coupling is left out, which can move the gradients at and beside In. In our tests it moved some heavy elements' by next to nothing, and Bi's in Bi₂Se₃ by over half.", "Our tests had no ²H.", "The remaining notes are on the crystal's structure and ground state.", "The gap in r²SCAN is typically 20 to 30% too narrow, by our tests."], "structure": {"cell": {"a": 8.389}, "sites": [["K", "8c", 0.25, 0.25, 0.25], ["Na", "4a", 0, 0, 0], ["In", "4b", 0.5, 0.5, 0.5], ["H", "24e", 0.2676, 0, 0]], "relaxed_in": "r²SCAN", "starting_structure": "a calculated one from the Alexandria database"}, "values": {"sites": {"K": {"Vzz_1e21_V_per_m2": 0.0}, "Na": {"Vzz_1e21_V_per_m2": 0.0}, "In": {"Vzz_1e21_V_per_m2": 0.0}, "H": {"Vzz_1e21_V_per_m2": 0.5, "asymmetry": 0.0, "Vzz_axis": "along ⟨100⟩ (towards a neighbouring In)", "isotope": "2H", "quadrupole_coupling_size_MHz": 0.035, "highest_NQR_line_MHz": 0.026}}}, "ground_state": {"method": "r²SCAN", "program": "dft", "energy_above_hull_meV_per_atom": 16, "magnetic_order": "none"}, "notes_on_the_results": {"notes": ["Among the atoms of H, Vzz lies along 3 different directions."]}, "run_times": {"this_property": ["r²SCAN single point with electric field gradients (10 atoms, 7×7×7 k-mesh): 6 s on 4 vCPUs (Intel Xeon)."]}}